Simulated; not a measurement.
{"formula": "CaGeN2", "space_group": "I-42d", "property": "elastic stiffness", "method": {"name": "r²SCAN, from the stresses under strains of about 1% with the atoms relaxed, at 0 K", "program": "dft", "known_error": "In our tests of r²SCAN on semiconductors and insulators without moments, the bulk modulus was typically 6% from the measured one (167 crystals), and the shear modulus 4%, mostly too high (57)."}, "notes": ["The constants are the independent ones, in Voigt's notation, with x along a and y in the plane of a and b.", "The first three moduli are a polycrystal's, as Hill's means of Reuss's and Voigt's bounds, and they give the sound speeds and the Debye temperature. The hydrostatic bulk modulus is a single crystal's, in the limit of zero pressure. The minimum conductivity is Cahill's estimate of what vibrations alone would carry in the same solid fully disordered, at high temperature, and isn't the crystal's.", "An elastically stable crystal can still have unstable vibrations.", "The remaining notes are on the crystal's structure and ground state.", "The gap in r²SCAN is typically 20 to 30% too narrow, by our tests."], "caution": "Some of these results are doubtful; see the notes after them.", "values": {"bulk_modulus_GPa": 126, "shear_modulus_GPa": 54.7, "young_modulus_GPa": 143, "poisson_ratio": 0.31, "elastically_stable": true, "elastic_constants_GPa": {"C11": 311, "C12": 74.7, "C13": 95.2, "C33": 114, "C44": 90.1, "C66": 15.3}, "density_g_per_cm3": 4.45, "hydrostatic_bulk_modulus_GPa": 111, "bulk_modulus_bounds_GPa": [111, 141], "shear_modulus_bounds_GPa": [38.9, 70.5], "universal_anisotropy_index": 4.3, "bulk_over_shear_modulus": 2.3, "young_moduli_along_x_y_z_GPa": [232, 232, 67.3], "linear_compressibilities_along_x_y_z_per_TPa": [0.74, 0.74, 7.52], "longitudinal_sound_speed_km_per_s": 6.69, "transverse_sound_speed_km_per_s": 3.51, "mean_sound_speed_km_per_s": 3.92, "debye_temperature_K": 495, "minimum_lattice_thermal_conductivity_W_per_m_K": 1.4}, "structure": {"cell": {"a": 5.419, "c": 7.158}, "sites": [["Ca", "4a", 0, 0, 0], ["Ge", "4b", 0, 0, 0.5], ["N", "8d", 0.3295, 0.25, 0.125]], "relaxed_in": "r²SCAN", "starting_structure": "a calculated one from the Materials Project"}, "ground_state": {"method": "r²SCAN", "program": "dft", "energy_above_hull_meV_per_atom": 0, "magnetic_order": "none"}, "notes_on_the_results": {"notes": ["The crystal is so anisotropic that its polycrystal's shear modulus, and what follows from that, is only a rough guide."]}, "run_times": {"this_property": ["r²SCAN relaxation in a fixed cell for the elastic constants, 2 runs (8 atoms, 192 k-points, 5 steps): 29 s each on 16 vCPUs (AMD EPYC).", "r²SCAN relaxation in a fixed cell for the elastic constants, 3 runs (8 atoms, 192 k-points): from 6 s (2 steps) to 26 s (6 steps) on 4 vCPUs (AMD EPYC), summing to 55 s.", "Together these used 19 vCPU-minutes."]}}